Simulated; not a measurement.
{"formula": "Li2AuGa", "space_group": "F-43m", "property": "plasma frequency and Fermi velocity", "method": {"name": "r²SCAN", "program": "The DFT code and BoltzTraP2 26.3.1", "known_error": "In our tests on 28 metals, its plasma frequencies missed the measured ones by 13% in the median and were mostly too high, most of all in the magnets Fe and FeSn, at 1.7 and 2.6 times the measured."}, "notes": ["BoltzTraP2 interpolated the bands from 120 irreducible k-points. The sums over the Fermi surface are at 300 K, without spin–orbit coupling. The plasma frequency is Drude's, unscreened. All electrons are taken to have one mean free path λ, which isn't calculated. Correlations that make electrons heavier are left out."], "values": {"plasma_frequency_eV": 7.87, "rms_fermi_velocity_1e5_m_per_s": 11.1, "resistivity_times_mean_free_path_1e-16_ohm_m2": 8.94}, "structure": {"cell": {"a": 6.172}, "sites": [["Li", "4a", 0, 0, 0], ["Li", "4c", 0.25, 0.25, 0.25], ["Au", "4b", 0.5, 0.5, 0.5], ["Ga", "4d", 0.75, 0.75, 0.75]], "relaxed_in": "r²SCAN", "starting_structure": "a measured one from the Crystallography Open Database"}, "ground_state": {"method": "r²SCAN", "program": "dft", "energy_above_hull_meV_per_atom": 0, "magnetic_order": "none"}, "notes_on_the_results": {"notes": ["On their own k-mesh, these sums have 0.28 states per eV and atom at the Fermi level."]}, "run_times": {"this_property": ["r²SCAN single point with band energies, 3 runs (4 atoms, 9×9×9 k-mesh): from 6 s (bands at 56 k-points) to 18 s (bands at 120 k-points) on 4 vCPUs, summing to 35 s.", "BoltzTraP2, band interpolation and Boltzmann transport, 2 runs (4 atoms, 3 bands): 6 s (120 irreducible k-points) and 8 s (56 irreducible k-points) on 4 vCPUs (AMD EPYC).", "Together these used 3.3 vCPU-minutes."]}}